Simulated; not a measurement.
{"formula": "Tb3Fe5O12", "space_group": "Ia-3d", "property": "the elastic constants, and the bulk, shear and Young's moduli", "method": {"name": "small strains, starting from the crystal as relaxed in vdW-DF2", "program": "VASP 6.6.1", "run_in": "vdW-DF2", "as_run": ["VASP strained the relaxed crystal, in vdW-DF2."], "in_general": "The cell is strained slightly along each independent direction, its atoms are relaxed, and the elastic constants are read from the stresses, in the ground state's own method and magnetic order. The moduli are Hill's means for a dense polycrystal at 0 K. They say how a perfect crystal gives at first, and nothing of when it yields or breaks. Our DFT code, VASP or ABINIT gives the forces and stresses, and our own scripts fit the constants to them. Outside our DFT code they also relax the atoms, and they correct VASP's stress for its cutoff.", "caveats": ["Our PAW files hold the 4f electrons of Tb in the core, as those of a trivalent ion, so its 4f moments and levels are left out unless a method treats that shell by name."]}, "notes": ["VASP strained the relaxed crystal, in vdW-DF2."], "structure": {"cell": {"a": 12.66}, "sites": [["Tb", "24c", 0.125, 0, 0.25], ["Fe", "16a", 0, 0, 0], ["Fe", "24d", 0.375, 0, 0.25], ["O", "96h", 0.0277, 0.0562, 0.6506]], "relaxed_in": "vdW-DF2", "starting_structure": "a measured one from the Crystallography Open Database"}, "values": {"bulk_modulus_in_GPa": 139, "shear_modulus_in_GPa": 65, "Young's_modulus_in_GPa": 168}, "notes_on_the_results": {"notes": ["Elastic constants in GPa (atoms relaxed under strains of about 1%): C₁₁ = 225, C₁₂ = 96.5, C₄₄ = 64.6.", "A polycrystal, by Hill's mean: bulk modulus 139 GPa, shear modulus 64.6 GPa, Young's modulus 168 GPa, Poisson's ratio 0.30."]}, "run_times": {"this_calculation": ["The learned potential PET-OMat, finite-difference Hessian to precondition DFT's relaxation, 3 runs (80 atoms): 12 to 22 s each on 4 vCPUs (AMD EPYC), summing to 55 s.", "VASP, vdW-DF2 relaxation in a fixed cell for the elastic constants, 3 runs (80 atoms, 4×4×4 k-mesh, spin-polarised): from 83 min (2 steps) to 6.3 h (4 steps) on 32 vCPUs (AMD EPYC), summing to 14 h.", "Together these used 434 vCPU-hours."]}}